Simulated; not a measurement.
{"formula": "V12CoAl3", "space_group": "Pmmm", "property": "electric field gradients and quadrupole couplings", "method": {"name": "r²SCAN", "program": "dft", "known_error": "In our tests on 74 crystals, none a known magnet or with a U, 83 quadrupole couplings lay typically 10% from the measured ones, but small ones can be far off, and in four salts with nearly degenerate d orbitals Fe's Mössbauer splittings were mostly 1.6 to 3 times too large."}, "notes": ["The gradients are for atoms at rest. Vzz is the tensor's principal value of largest size. A coupling is the size of eQVzz/h, for the isotope's tabulated quadrupole moment Q (Stone, IAEA, INDC(NDS)-0833, 2021). A site's number counts its element's sites in the structure's order.", "The gradients are those of the magnetic state, whose order, uneven filling of the orbitals or slight distortion can give a site a gradient or an asymmetry that the structure's symmetry forbids. Where it makes a site's atoms differ, the largest is given. An NQR line leaves out the hyperfine field of that order, which would split it.", "The remaining notes are on the crystal's structure and ground state.", "r²SCAN puts the magnetic metals Cr, Fe and Co too low in energy beside many of their compounds, so one that has been made can seem unstable, most of all where that element is among its competing phases."], "caution": "Some of these results are doubtful; see the notes after them.", "structure": {"cell": {"a": 4.72, "b": 4.719, "c": 9.535}, "sites": [["V", "2m", 0, 0.2559, 0], ["V", "2n", 0, 0.2386, 0.5], ["V", "2s", 0.5, 0, 0.1145], ["V", "2s", 0.5, 0, 0.3675], ["V", "4x", 0.257, 0.5, 0.2417], ["Co", "1f", 0.5, 0.5, 0], ["Al", "1h", 0.5, 0.5, 0.5], ["Al", "2q", 0, 0, 0.2489]], "relaxed_in": "r²SCAN", "starting_structure": "a calculated one from the Alexandria database"}, "values": {"sites": {"V1": {"Vzz_1e21_V_per_m2": 2.09, "asymmetry": 0.68, "isotope": "51V", "quadrupole_coupling_size_MHz": 2.62, "highest_NQR_line_MHz": 0.534}, "V2": {"Vzz_1e21_V_per_m2": 6.25, "asymmetry": 0.08, "isotope": "51V", "quadrupole_coupling_size_MHz": 7.86, "highest_NQR_line_MHz": 1.68}, "V3": {"Vzz_1e21_V_per_m2": 6.06, "asymmetry": 0.11, "isotope": "51V", "quadrupole_coupling_size_MHz": 7.62, "highest_NQR_line_MHz": 1.63}, "V4": {"Vzz_1e21_V_per_m2": 1.08, "asymmetry": 0.55, "isotope": "51V", "quadrupole_coupling_size_MHz": 1.36, "highest_NQR_line_MHz": 0.281}, "V5": {"Vzz_1e21_V_per_m2": 4.53, "asymmetry": 0.03, "isotope": "51V", "quadrupole_coupling_size_MHz": 5.69, "highest_NQR_line_MHz": 1.22}, "Co": {"Vzz_1e21_V_per_m2": -0.93, "asymmetry": 0.74, "isotope": "59Co", "quadrupole_coupling_size_MHz": 9.46, "highest_NQR_line_MHz": 1.91}, "Al1": {"Vzz_1e21_V_per_m2": 0.32, "asymmetry": 0.54, "Vzz_axis": "along c", "isotope": "27Al", "quadrupole_coupling_size_MHz": 1.14, "highest_NQR_line_MHz": 0.324}, "Al2": {"Vzz_1e21_V_per_m2": -0.08, "asymmetry": 0.82, "Vzz_axis": "along a", "isotope": "27Al", "quadrupole_coupling_size_MHz": 0.285, "highest_NQR_line_MHz": 0.078}}}, "ground_state": {"method": "r²SCAN", "program": "dft", "energy_above_hull_meV_per_atom": 79, "magnetic_order": "antiferromagnetic", "kind_of_order_is_decided_in_this_method": false}, "notes_on_the_results": {"notes": ["By Löwdin's projections, Al1's p orbital along the axis of Vzz holds 0.94 electrons, and the two across it 0.93 each on average; Al2's p orbital along the axis of Vzz holds 0.94 electrons, and the two across it 0.93 each on average. These counts move charge from anions to cations, so they compare only between sites with like neighbours, and to about 0.03 electron. In our tests an imbalance of under 0.2 electron followed the gradient poorly.", "At V1, V2, V3, V4, V5 and Co, a coarser mesh of k-points may change the gradient by up to a quarter, or by 0.04 × 10²¹ V/m² where it is small.", "Where the asymmetry is near 1, Vzz's sign and axis say little.", "The remaining notes are on the crystal's structure and ground state.", "The magnetic order is undecided, since the lowest states are too close to rank with confidence. DFT often gives a metal weak moments that the real one lacks, so this one's may not be real."]}, "run_times": {"this_property": ["r²SCAN single point with electric field gradients, 2 runs (16 atoms, spin-polarised): 3.5 min (448 k-points) and 7.4 min (900 k-points) on 16 vCPUs (AMD EPYC).", "r²SCAN single point (16 atoms, 448 k-points, spin-polarised): 4.0 min on 16 vCPUs (AMD EPYC).", "Together these used 4.0 vCPU-hours."]}}